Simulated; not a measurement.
{"formula": "Zr2FePt3Si4", "space_group": "P-4m2", "property": "plasma frequency and Fermi velocity", "method": {"name": "r²SCAN", "program": "The DFT code and BoltzTraP2 26.3.1", "known_error": "In our tests on 28 metals, its plasma frequencies missed the measured ones by 13% in the median and were mostly too high, most of all in the magnets Fe and FeSn, at 1.7 and 2.6 times the measured."}, "notes": ["BoltzTraP2 interpolated the bands from 299 irreducible k-points. The sums over the Fermi surface are at 300 K, without spin–orbit coupling, averaged over magnetic domains. The plasma frequency is Drude's, unscreened. All electrons are taken to have one mean free path λ, which isn't calculated. Correlations that make electrons heavier are left out.", "These are the figures of the magnetic order that is given, and can change much with that order.", "The remaining notes are on the crystal's structure and ground state.", "r²SCAN puts the magnetic metals Cr, Fe and Co too low in energy beside many of their compounds, so one that has been made can seem unstable, most of all where that element is among its competing phases.", "r²SCAN can give a metal moments that are too large, or that the real one lacks, and can choose the wrong order."], "caution": "The crystal's structure or ground state is in some doubt; see the notes after the results.", "structure": {"cell": {"a": 3.825, "c": 10.665}, "sites": [["Zr", "2g", 0, 0.5, 0.2186], ["Fe", "1a", 0, 0, 0], ["Pt", "1b", 0.5, 0.5, 0], ["Pt", "2g", 0, 0.5, 0.6407], ["Si", "1c", 0.5, 0.5, 0.5], ["Si", "1d", 0, 0, 0.5], ["Si", "2g", 0, 0.5, 0.8635]], "relaxed_in": "r²SCAN", "starting_structure": "a calculated one from the Alexandria database"}, "values": {"plasma_frequency_eV": 2.45, "rms_fermi_velocity_1e5_m_per_s": 4.19, "resistivity_times_mean_free_path_1e-16_ohm_m2": 35.6, "lowest_plasma_frequency_eV": 1.85, "highest_plasma_frequency_eV": 2.71, "resistivity_times_mean_free_path_along_best_axis_1e-16_ohm_m2": 29.0, "resistivity_times_mean_free_path_along_worst_axis_1e-16_ohm_m2": 65.6, "spin_polarisation_of_current_percent": -6}, "ground_state": {"method": "r²SCAN", "program": "dft", "energy_above_hull_meV_per_atom": 38, "magnetic_order": "ferrimagnetic"}, "notes_on_the_results": {"notes": ["The plasma frequency is 2.71 eV in the ab plane and 1.85 along c, with a root mean square of 2.45.", "The resistivity times λ is 29.0 × 10⁻¹⁶ Ω m² in the ab plane and 65.6 along c, with a harmonic mean of 35.6.", "The mean plasma frequency is 1.68 eV for the majority spin and 1.79 eV for the minority spin, which add in squares. In these sums the two spins have 0.10 and 0.10 states per eV and atom, with root-mean-square velocities of 4.10 and 4.27 × 10⁵ m/s. With one relaxation time, the current's spin polarisation is 6%, in favour of the minority spin.", "The remaining notes are on the crystal's structure and ground state.", "In its magnetic order, a distortion shifts atoms by up to 0.05 Å, which is averaged out in the structure that is given."]}, "run_times": {"this_property": ["r²SCAN single point with band energies, 5 runs (20 atoms, 320 k-points, spin-polarised): from 96 s (bands at 56 k-points) to 3.4 min (bands at 320 k-points) on 16 vCPUs (AMD EPYC), summing to 12 min.", "BoltzTraP2, band interpolation and Boltzmann transport, 3 runs (20 atoms, 15 bands): from 3 s (56 irreducible k-points) to 4 s (299 irreducible k-points) on 4 vCPUs (Intel Xeon), summing to 10 s.", "Together these used 3.3 vCPU-hours."]}}